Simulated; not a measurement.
{"formula": "BaF2", "space_group": "Fm-3m", "property": "point defect", "of": {"defect": "La on Ba's site"}, "method": {"name": "HSE06 supercell at one k-point, with the atoms held where r²SCAN left them after a search in PBEsol, and corrected for its size", "program": "VASP 6.6.1, with our DFT code for the band gap and the permittivities, and pydefect 0.10.1 for the correction", "known_error": "Twenty donors' levels were 0.13 eV from measured ones on average, but the eight deeper than 0.1 eV were 0.3 off and the worst 1.2."}, "notes": ["Where La has a partly filled d or f shell, its levels are less sure, since its structures and spins come from semilocal functionals, and a hybrid too can misplace such a shell.", "Only the nearest neighbours are listed, so longer bonds may be left out.", "The remaining notes are on the crystal's structure and ground state.", "The gap of a halide in r²SCAN is typically 25 to 35% too narrow, by our tests."], "caution": "Some of these results are doubtful; see the notes after them.", "structure": {"cell": {"a": 6.194}, "sites": [["Ba", "4a", 0, 0, 0], ["F", "8c", 0.25, 0.25, 0.25]], "relaxed_in": "r²SCAN", "starting_structure": "a measured one from the Crystallography Open Database"}, "values": {"host_band_gap_eV": 8.77, "stable_charges": null, "transition_levels": [{"charges": "+1/0", "above_valence_band_eV": null, "below_conduction_band_eV": null}]}, "ground_state": {"method": "r²SCAN", "program": "our DFT code", "energy_above_hull_meV_per_atom": 0, "magnetic_order": "none"}, "notes_on_the_results": {"notes": ["Charges from +1 to −3 were calculated, in a supercell of 48 atoms whose images lie 10.7 Å apart. There, at one mean-value k-point, away from Γ, VASP relaxed 19 defect structures with PBEsol, and then, with r²SCAN, the best at each charge that the defect held. A relaxation stops, often at its first step in the second functional, once it is predicted to gain under 4 meV more in the first or 8 meV in the second, and that gain is counted. One that runs out of steps may have up to 50 meV left. The size correction (after Kumagai and Oba) uses a static permittivity of 7.7.", "VASP then ran HSE06 on two of the defect's structures and on the perfect cell, with the atoms held. Those are the states that were stable in r²SCAN or might become so, with any other spin that lay lowest in PBEsol but that neither of the two could hold, and the hybrid hasn't tested any other charge. The valence-band top is the perfect cell's highest level, moved by r²SCAN's step from its k-point to the true top, and the gap of 8.8 eV is HSE06's by our DFT code.", "The study in r²SCAN has these doubts. At a charge of 0 the electron settles on La, whose empty 4f levels r²SCAN puts too low, so that charge's energy and levels aren't settled. The hybrid ran only on its structures, so a level beside a charge of 0 isn't settled here either.", "As the Fermi level rises through the gap, the defect's charge seems to go from +1 to 0. (+1/0) isn't settled: at a charge of 0, the study in r²SCAN, with self-interaction taken out, traps its electron, and the hybrid binds it less than that study does, and by under 0.6 eV if at all, on a structure from that study. It isn't known whether the defect can turn negative.", "Counting from the valence-band top, the study from r²SCAN's energies, in the same gap, has (+1/0) at 6.40 eV. That study's energy at a charge of 0 isn't plain r²SCAN's, whose self-interaction tends to spread a carrier. The trapped electron's energy is taken from its orbital, as calculated in the same structure without that carrier. Not all of that study's levels are settled.", "At a charge of +1, it has 8 F at 2.46 Å, where Ba had 8 F at 2.68 Å.", "With self-interaction taken out, the study in r²SCAN traps an electron 2.37 eV from the conduction-band bottom, at a charge of 0. Methods can differ by half an eV or more on such a carrier, even on one structure.", "These further numbers aren't settled. A state at a charge of 0 isn't counted, since a carrier is bound less than in r²SCAN with its self-interaction taken out. If it is counted, then by HSE06's own states, at +1 and 0, (+1/0) lies 0.13 eV inside the conduction band.", "No starting structure put a second electron into the first one's distortion, so a state with two may lie lower than any here, which would deepen its level or add one.", "HSE06 often makes so wide a gap too narrow, by a few tenths of an eV or, in the widest, by over 2 eV, so levels may lie further from one edge or both than is given, and one just inside the true gap may be missed."]}, "run_times": {"this_property": ["Our DFT code, r²SCAN single point (3 atoms, 6×6×6 k-mesh): 4 s on 4 vCPUs (AMD EPYC).", "Our DFT code, HSE06 single point with band energies (3 atoms, 5×5×5 k-mesh, bands at 2 k-points): 8 s on 16 vCPUs (AMD EPYC).", "Our DFT code, r²SCAN single point with band energies (3 atoms, 7×7×7 k-mesh, bands at 4 k-points): 4 s on 4 vCPUs (AMD EPYC).", "Our DFT code, r²SCAN DFPT Γ-point phonons, permittivity and Born charges with their ground state (3 atoms, 6×6×6 k-mesh, further k-points of its own for the field's response): 9 s on 4 vCPUs (AMD EPYC).", "pydefect, finite-size charge corrections, 28 runs: 2 to 3 s each on 4 vCPUs, summing to 63 s.", "Its runs, timed or not, include those on the perfect crystal, and the semilocal search for the defect's structures."]}}